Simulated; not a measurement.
{"formula": "C4H14Cl2N2O6Zn", "space_group": "C2/c", "property": "Bader charges", "method": {"name": "r²SCAN+rVV10, with Bader's analysis of the density", "program": "our DFT code", "known_error": "In our tests on over 100 crystals, our DFT code's and VASP's mean charges of an element differed by 0.01 e in the median, and by about 0.3 e at most, in perchlorates, where our DFT code's match a calculation with all the electrons."}, "notes": ["Sites are numbered by element in the order of the structure's list, and are given only where an element's atoms differ by 0.05 e or more.", "A Bader charge is not an oxidation state: in a salt it's usually smaller, and in an alloy it also counts how the atoms share the space.", "Our own script averages the atoms' charges, and gives any maximum of the density on a bond between two like atoms of a non-metal or metalloid to those atoms.", "The remaining notes are on the crystal's structure and ground state.", "In a crystal of molecules, the gap in r²SCAN+rVV10 was typically 35 to 45% narrower than by G₀W₀ in our tests."], "structure": {"cell": {"a": 14.216, "b": 6.828, "c": 12.577, "beta": 118.3}, "sites": [["N", "8f", 0.157, 0.232, 0.131], ["H", "8f", 0.0042, 0.1881, -0.0152], ["H", "8f", 0.0216, 0.0987, 0.1255], ["H", "8f", 0.1772, 0.3307, 0.0838], ["H", "8f", 0.1878, 0.0963, 0.1254], ["H", "8f", 0.1943, 0.2759, 0.2214], ["H", "8f", 0.1909, 0.2387, 0.567], ["H", "8f", 0.2061, 0.3848, 0.3952], ["Zn", "4e", 0, 0.7182, 0.25], ["C", "8f", 0.0091, 0.4014, 0.3983], ["C", "8f", 0.0403, 0.2188, 0.0811], ["O", "8f", 0.0549, 0.4749, 0.6761], ["O", "8f", 0.1086, 0.4158, 0.4539], ["O", "8f", 0.2385, 0.1441, 0.6275], ["Cl", "8f", 0.1362, 0.0849, 0.8632]], "relaxed_in": "r²SCAN+rVV10", "starting_structure": "a measured one from the Crystallography Open Database"}, "values": {"mean_charges_e": {"N": -1.17, "H": 0.43, "Zn": 1.25, "C": 1.01, "O": -1.26, "Cl": -0.69}, "charges_of_unlike_sites_e": {"H1": 0.08, "H2": 0.11, "H3": 0.49, "H4": 0.52, "H5": 0.53, "H6": 0.63, "H7": 0.63, "C1": 1.74, "C2": 0.28}, "mean_basin_volumes_Å3": {"N": 12.7, "H": 3.1, "Zn": 11.4, "C": 6.3, "O": 16.6, "Cl": 31.6}}, "ground_state": {"method": "r²SCAN+rVV10", "program": "our DFT code", "energy_above_hull_meV_per_atom": 77, "magnetic_order": "none"}, "notes_on_the_results": {"notes": ["The remaining notes are on the crystal's structure and ground state.", "Its volume ends 6% smaller than in the measured structure from which it began. The calculation leaves out thermal and zero-point expansion."]}, "run_times": {"this_property": ["Our DFT code, r²SCAN+rVV10 single point with Bader charges (58 atoms, 81 k-points): 47 s on 16 vCPUs (Intel Xeon)."]}}